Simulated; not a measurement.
{"formula": "CaNi4Ir2", "space_group": "I4/mmm", "property": "Mössbauer parameters", "of": {"nucleus": "193Ir"}, "method": {"name": "r²SCAN", "program": "dft", "known_error": "These runs use the DFT code's usual PAW data, as the ground state did."}, "notes": ["The hyperfine field rests on the calculated magnetic order, leaves out its orbital and dipolar parts, which can be as large, and isn't given as a value. It has hardly been tested at this nucleus, and may be several times off.", "Spin–orbit coupling is left out, which can move the gradients at and beside Ir. In our tests it moved some heavy elements' by next to nothing, and Bi's in Bi₂Se₃ by over half.", "The gradients are those of the magnetic state, whose order, uneven filling of the orbitals or slight distortion can give a site a gradient or an asymmetry that the structure's symmetry forbids."], "caution": "The crystal's structure or ground state is in some doubt; see the notes after the results.", "values": {"sites": {"Ir": {"isomer_shift_mm_per_s": 1.33, "quadrupole_splitting_mm_per_s": 0.28, "Vzz_1e21_V_per_m2": 1.81, "asymmetry": 0, "Vzz_axis": "along c (towards a neighbouring Ir)", "contact_hyperfine_field_T": null}}}, "structure": {"cell": {"a": 6.167, "c": 5.057}, "sites": [["Ca", "2a", 0, 0, 0], ["Ni", "8h", 0.3069, 0.3069, 0], ["Ir", "4d", 0, 0.5, 0.25]], "relaxed_in": "r²SCAN", "starting_structure": "a calculated one from the Alexandria database"}, "ground_state": {"method": "r²SCAN", "program": "dft", "energy_above_hull_meV_per_atom": 102, "magnetic_order": "antiferromagnetic", "kind_of_order_is_decided_in_this_method": false}, "notes_on_the_results": {"notes": ["The parameters are for atoms at rest. Velocities are for the γ ray of 73 keV. The splitting has the sign of eQVzz, for the ground level's tabulated quadrupole moment Q of +751 mb (Stone, IAEA, INDC(NDS)-0833, 2021).", "At Ir, a coarser mesh of k-points changes the quadrupole splitting by 0.02 mm/s.", "At Ir the calculation gives a contact hyperfine field of zero.", "By Löwdin's projections in the DFT code, Ir's d orbitals hold 8.00 electrons, and dxy + dx²−y² − (dxz + dyz)/2 − dz² is +0.28, with z along the axis of Vzz. These counts move charge from anions to cations, so they compare only between sites with like neighbours, and to about 0.03 electron. A positive imbalance makes Vzz more positive, but uneven p orbitals, which aren't counted, often outweigh it.", "The isomer shift is against Ir metal, from the density at the nucleus by a straight line that is fitted to the measured shifts of 7 sites. So few sites make the known error itself unsure, and five of them are complex ions, which we calculated in salts of our own choice.", "The remaining notes are on the crystal's structure and ground state.", "The magnetic order is undecided, since the lowest states are too close to rank with confidence. Only some starts reach its moments, and DFT often gives such a metal moments that the real one lacks, so this one's may not be real.", "Spin–orbit coupling takes the ground state's largest spin moment from 0.33 to 0.23 μB."]}, "run_times": {"this_property": ["r²SCAN single point with electric field gradients (14 atoms, 1,008 k-points, spin-polarised): 96 s on 16 vCPUs (Intel Xeon).", "r²SCAN single point with electric field gradients on a coarser k-mesh as a check (14 atoms, 448 k-points, spin-polarised): 1.9 min on 4 vCPUs (Intel Xeon).", "r²SCAN single point (14 atoms, 500 k-points, spin-polarised): 44 s on 16 vCPUs (AMD EPYC).", "Together these used 45 vCPU-minutes."]}}